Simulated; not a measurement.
{"formula": "LiPbP3O9", "space_group": "P-1", "property": "effective masses", "method": {"name": "r²SCAN without spin–orbit coupling or phonons, as the bare bands' conductivity masses, averaged over each edge's carriers at 300 K", "program": "The DFT code and BoltzTraP2 26.3.1", "known_error": "Without spin–orbit coupling, masses in compounds of Tl, Pb, Bi, Po or At can be far off, and in our tests on two lead chalcogenides were about four times the measured ones or more."}, "notes": ["A carrier's mass is the harmonic mean over directions.", "The distance to the next band is the least at one k-point, among the states within 0.1 eV of the edge.", "Spin–orbit coupling on its heavy atoms can change the masses markedly.", "Coordinates of k are in the reciprocal axes of the conventional cell.", "The remaining notes are on the crystal's structure and ground state.", "The gap in r²SCAN is typically 20 to 30% too narrow, by our tests.", "With spin–orbit coupling a gap in r²SCAN is usually too narrow, so it needn't be nearer the real one than the gap without."], "structure": {"cell": {"a": 6.793, "b": 7.267, "c": 7.432, "alpha": 83.64, "beta": 79.53, "gamma": 82.07}, "sites": [["Li", "2i", 0.04, 0.1739, 0.1724], ["Pb", "2i", 0.4754, 0.7699, 0.8476], ["P", "2i", 0.0857, 0.6132, 0.2163], ["P", "2i", 0.2664, 0.842, 0.4395], ["P", "2i", 0.3489, 0.2808, 0.7719], ["O", "2i", 0.1262, 0.7464, 0.0491], ["O", "2i", 0.1415, 0.4098, 0.2027], ["O", "2i", 0.1494, 0.3517, 0.6924], ["O", "2i", 0.18, 0.6675, 0.3829], ["O", "2i", 0.2047, 0.8498, 0.6417], ["O", "2i", 0.233, 0.0095, 0.3103], ["O", "2i", 0.3243, 0.1138, 0.908], ["O", "2i", 0.4332, 0.4334, 0.8417], ["O", "2i", 0.4922, 0.2255, 0.5839]], "relaxed_in": "r²SCAN", "starting_structure": "a measured one from the Crystallography Open Database"}, "values": {"electron_mass_mₑ": 1.3, "electron_masses_by_direction_mₑ": {"at 11° from c": 0.8, "at 4° from the normal to the bc plane": 1.1, "at 6° from b": 7.4}, "electron_density_of_states_mass_mₑ": 2.0, "effective_density_of_conduction_states_at_300_K_per_cm3": 7.2e+19, "conduction_bottom_at": "zone-boundary point k = (0, 0, 0.5)", "distance_to_the_next_conduction_band_eV": 0.16, "hole_mass_mₑ": 2.8, "hole_masses_by_direction_mₑ": {"at 12° from the normal to the ac plane": 1.6, "at 6° from the normal to the bc plane": 3.0, "at 10° from c": 11}, "hole_density_of_states_mass_mₑ": 4.4, "effective_density_of_valence_states_at_300_K_per_cm3": 2.3e+20, "valence_top_at": "near k = (0.45, 0.45, 0.31)", "distance_to_the_next_valence_band_eV": 0.09}, "ground_state": {"method": "r²SCAN", "program": "dft", "energy_above_hull_meV_per_atom": 1, "magnetic_order": "none"}, "run_times": {"this_property": ["r²SCAN single point with band energies, 6 runs (28 atoms, 36 k-points): from 10 s (bands at 1 k-point) to 30 s (bands at 320 k-points) on 16 vCPUs (AMD EPYC), summing to 2.1 min.", "BoltzTraP2, band interpolation and Boltzmann transport (28 atoms, 4 bands, 597 irreducible k-points): 7 s on 4 vCPUs (AMD EPYC).", "Together these used 34 vCPU-minutes."]}}